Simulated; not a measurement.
{"step": "H2O* → OH* + H*", "covered_by": "chd*, 2 in the cell, or 1.2 a nm²", "abbreviations": {"chd": "1,3-cyclohexadiene, C6H8"}, "face": "Ru(10-15)", "about": "Part of a network of reactions for the thermal atomic layer deposition of Ru on itself. The slab was cut from the crystal at rev-vdW-DF2's lattice (a = 2.711, c = 4.276 Å), and is 7.2 Å thick, with its lowest 50% of atoms held. It has narrow (0001) terraces, between steps of both close-packed sorts. In rev-vdW-DF2's tests of this slab with Cl, CO and an adatom, a finer k-mesh than the energies' moved an energy of adsorption by up to 0.01 eV (0.6%), a wider cell (where the site was the same) by 0.01 eV (0.6%), and more held layers by 0.13 eV (7.0%), where the percentages are of those energies' mean size.", "method": "Plane-wave PAW DFT in our DFT code. rev-vdW-DF2 made the structures and vibrations, from starts that learned potentials proposed, and r²SCAN+rVV10, optB88-vdW and RPBE are single points on those structures. optB88-vdW is close kin to rev-vdW-DF2, so their agreement shows little. RPBE has no dispersion, so it binds large fragments too weakly, to the slab and to each other. A star marks what is adsorbed. Energies are electronic, with no zero-point energy unless they say so. PET-MAD ran with D3 dispersion. The slab is Ru100, with its lowest 50 atoms held, in a cell of 1.69 nm² by 25 Å, with a dipole correction. Its k-mesh is 2×2 shifted for structures and 2×2 shifted for energies, which are extrapolated from a Gaussian smearing of 0.2 eV. Each energy had a search for lower electronic states. rev-vdW-DF2's also tested for a magnet, and the other methods have spin only where it found one. In a bond or a structure the slab's atoms are marked (s) and the layer's (l), and z is from the slab's highest atom under the layer alone. Atoms count as bonded within 1.22 times the sum of their covalent radii plus 0.1 Å, and hollows of different stacking aren't told apart. Wavenumbers are with the slab held still, so by the reduced mass the stretch of a bond to one of its atoms is too low, by up to about half where that atom is much the lighter. The layer is held still too, so the stretch of a heavy atom's bond to one of its light atoms can be several times too low. The layer's copies are spectators, and whatever the equation names is added to them. Every structure has that same count, which stay whole on the slab but are arranged anew, and its energy is taken against the layer alone, as its own search arranged it, which needn't be the lowest way. What is added can squeeze the spectators into the rest of a small cell, which can cost more than on a wide face at this coverage. Only a metal atom that is added, bare or in a complex, may bond to spectators, and not if one of its ligands is their like. Any other bond to one counts as another species, and so as another step. Whether such a layer would form, or last at a process's temperature, isn't tested here. Each reactant and product is at its lowest found, in a cell of its own with the whole layer.", "the_layer_alone_in_rev-vdW-DF2": {"copies_by_their_bonds": {"C to 1 Ru (×4)": 2}}, "search": "The learned potential PET-MAD began 18 scans and 40 guesses with the bonds half made, tried tops in 64 further arrangements of the spectators, and refined the lowest. DFT tried 3 of its lowest paths, and a lower one may exist. Moves between sites, of the spectators too, are taken to be faster than the step.", "known_errors": ["Against 15 barriers of small molecules on Ru, Rh, Ir and NiAl, derived from measurements (three are those of functionals that match molecular beams, one of them RPBE), the mean absolute error was 0.41 eV (46% of the mean size) in rev-vdW-DF2, 0.50 (55%) in r²SCAN+rVV10, 0.35 (39%) in optB88-vdW and 0.16 (18%) in RPBE. On average rev-vdW-DF2 put the 7 from the gas 0.56 eV (77%) too low, the 5 splittings on the surface 0.29 eV (31%) too low and the 3 recombinations 0.28 eV (22%) too high. In rev-vdW-DF2, 29 differences between them of over 0.2 eV (0.87 on average) were 58% off, and 86% had the right sign. So rev-vdW-DF2 missed our pass mark (0.2 eV and 25%, with differences under 50% off and 85% right in sign). RPBE met it. Trends between faces are barely tested. No measured case had a halogen, a precursor or a large ligand, or was on Mo or a silicide.", "That check is of clean faces. Among spectators only two values were checked, water's binding among O on Ru and CO's barrier to burning among O on Rh (with 0.44 of a layer, against the measured 0.5), and the mean absolute error was 0.18 eV (20% of the mean size) in rev-vdW-DF2, 0.33 (37%) in r²SCAN+rVV10, 0.18 (21%) in optB88-vdW and 0.27 (30%) in RPBE. These are too few for a pass.", "A lower arrangement may exist. A fragment that is no step's reactant has seldom had such a start.", "Of 161 random states and tops on covered faces, a search twice as long from another seed found one lower by over 0.1 eV for 29 (18%), by 1.12 eV at most, and only a higher one for 25. It found one for 1 of the 2 that had none.", "In 14 random cases with no spin in the narrower cells, VASP's r²SCAN+rVV10 gave the saddles' heights over their two ends within 0.008 eV of this program's on average (1.0% of their mean size), and 0.04 eV at worst."], "outcome": "The top is a saddle that was converged on DFT's forces, with a negative curvature along its mode. DFT relaxations from its two sides gave the structures before and after it. Those could stop at 0.05 eV/Å, so either may be a shelf and no true minimum.", "top_above_the_reactants_eV": {"covered": {"rev-vdW-DF2": 0.59, "r²SCAN+rVV10": 0.65, "optB88-vdW": 0.62, "RPBE": 0.71, "range": "0.12 eV, 19% of their mean size (0.06 eV without RPBE)"}, "clean": {"rev-vdW-DF2": 0.5, "r²SCAN+rVV10": 0.54, "optB88-vdW": 0.55, "RPBE": 0.69}}, "top_above_the_free_molecule_eV": {"covered": {"rev-vdW-DF2": -0.07, "r²SCAN+rVV10": -0.14, "optB88-vdW": -0.04, "RPBE": 0.53, "range": "0.67 eV, 344% of their mean size (0.10 eV without RPBE)", "signs": "differ, but only by RPBE's"}, "clean": {"rev-vdW-DF2": -0.34, "r²SCAN+rVV10": -0.46, "optB88-vdW": -0.28, "RPBE": 0.29}}, "top_above_the_products_eV": {"covered": {"rev-vdW-DF2": 1.41, "r²SCAN+rVV10": 1.58, "optB88-vdW": 1.44, "RPBE": 1.48, "range": "0.17 eV, 12% of their mean size (0.17 eV without RPBE)"}, "clean": {"rev-vdW-DF2": 1.33, "r²SCAN+rVV10": 1.45, "optB88-vdW": 1.39, "RPBE": 1.46}}, "reaction_energy_eV": {"covered": {"rev-vdW-DF2": -0.83, "r²SCAN+rVV10": -0.94, "optB88-vdW": -0.82, "RPBE": -0.77, "range": "0.17 eV, 20% of their mean size (0.12 eV without RPBE)", "signs": "agree"}, "clean": {"rev-vdW-DF2": -0.83, "r²SCAN+rVV10": -0.91, "optB88-vdW": -0.84, "RPBE": -0.77}}, "rise_of_the_top_from_the_clean_face_eV": {"rev-vdW-DF2": 0.26, "r²SCAN+rVV10": 0.32, "optB88-vdW": 0.24, "RPBE": 0.25, "range": "0.08 eV, 30% of their mean size (0.08 eV without RPBE)", "signs": "agree"}, "rates": {"about": "By transition-state theory, at kT/h over the highest in free energy of the top and the two sides, with no tunnelling, diffusion or count of equivalent paths. Where two fragments meet, a constant is per site, and is to be multiplied by both coverages. The adsorbate's atoms vibrate harmonically on a rigid slab, with imaginary modes and those under 50 cm⁻¹ raised to that, which understates the entropy of what is loosely bound. They leave out the layer's own vibrations and the entropy of its arrangements.", "°C": [200, 300, 400], "forward": {"rev-vdW-DF2_zero_point_change_to_the_top_eV": -0.2, "rev-vdW-DF2_prefactor_over_the_top_at_300_°C_per_s": "2.6e+12", "log10_rate_constant_per_s": {"rev-vdW-DF2": [8.3, 9.0, 9.6], "r²SCAN+rVV10": [7.6, 8.5, 9.1], "optB88-vdW": [7.9, 8.7, 9.3], "RPBE": [7.0, 8.0, 8.7], "range": [1.3, 1.0, 0.9], "range_without_RPBE": [0.7, 0.5, 0.5]}}, "backward": {"rev-vdW-DF2_zero_point_change_to_the_top_eV": -0.08, "rev-vdW-DF2_prefactor_over_the_top_at_300_°C_per_s": "1.5e+13", "log10_rate_constant_per_s": {"rev-vdW-DF2": [-1.1, 1.5, 3.3], "r²SCAN+rVV10": [-2.9, 0.0, 2.0], "optB88-vdW": [-1.3, 1.3, 3.1], "RPBE": [-1.8, 0.9, 2.8], "range": [1.8, 1.5, 1.3], "range_without_RPBE": [1.8, 1.5, 1.3]}}, "from_the_gas": {"about": "Of an ideal gas that is trapped at every collision, and then either leaves or takes this step, on 15 sites a nm². It assumes a free way to where the path begins, which may be a ready hole in the layer, so the real chance may be orders of magnitude lower.", "collisions_per_site_and_s_at_10_Pa": [19000.0, 17000.0, 16000.0], "log10_chance_per_collision_if_the_way_in_is_free": {"rev-vdW-DF2": [-0.8, -1.0, -1.2], "r²SCAN+rVV10": [-0.3, -0.6, -0.8], "optB88-vdW": [-1.1, -1.3, -1.4], "RPBE": [-7.1, -6.3, -5.7], "range": [6.8, 5.7, 4.9], "range_without_RPBE": [0.8, 0.7, 0.6]}}}, "in_rev-vdW-DF2": {"apart": {"H2O*": "O to 1 Ru", "H*": "H to 3 Ru", "OH*": "O to 2 Ru"}, "along_the_path": {"before": {"eV_against_the_top_on_the_structures_mesh": -0.57, "parting_O1–H2_Å": 0.99, "bonded": "O to 1 Ru"}, "top": {"eV_against_the_top_on_the_structures_mesh": 0.0, "parting_O1–H2_Å": 1.44, "bonded": "O to 1 Ru; H to 1 Ru"}, "after": {"eV_against_the_top_on_the_structures_mesh": -0.73, "parting_O1–H2_Å": 3.44, "bonded": "O to 1 Ru; H to 3 Ru"}}, "at_the_top": {"bonds_to_the_slab_Å": {"O1–Ru(s)": [2.09], "H2–Ru(s)": [2.0]}, "own_bonds_Å": {"O1–H3": 0.98}, "bader_charge_e": -0.37, "bader_charges_e": {"O1": -1.02, "H2": 0.13, "H3": 0.52}, "work_function_eV": {"the_layer_alone": 4.21, "with_it": 4.27}, "wavenumbers_cm-1": "1148i 124 201 389 417 686 689 851 3525", "to_the_nearest_spectators_Å": ["H2–H(l) 2.47", "H3–H(l) 2.82"], "structure_Å": "O1 0.00 0.00 1.39; H2 -0.32 -0.74 0.20; H3 -0.78 0.60 1.44; Ru(s) 1.32 0.92 0.06; Ru(s) 0.59 -1.00 -1.56; H(l) -0.37 -3.01 1.15; H(l) -3.42 0.12 2.33"}}, "notes": ["Some of the clean face's values are from a cell of another width."], "doubts": ["The barrier to getting through the layer from the gas has no estimate here, and may be what limits this step."], "run_times": ["a search for a fragment's layers with the learned potential PET-MAD (198 atoms): 7,000 s on 16 vCPUs (AMD EPYC).", "anneals by molecular dynamics, and relaxations with a learned potential, and not DFT (128 atoms): 88 s on one shared H100.", "relaxations with a learned potential, and not DFT (128 atoms): 2 s on one shared H100.", "rev-vdW-DF2 relaxation of a slab in our DFT code, 4 runs (128 atoms): 254 to 761 s each on 16 vCPUs (AMD EPYC).", "rev-vdW-DF2 single point on a slab in our DFT code, with a search for lower electronic states, 3 runs (128 to 131 atoms): 129 to 607 s each on 16 vCPUs (AMD EPYC, Intel Xeon).", "a search for a fragment's poses with the learned potential PET-MAD (103 atoms): 220 s on 16 vCPUs (Intel Xeon).", "a search for a step's saddles with the learned potential PET-MAD, 2 runs (103 to 131 atoms): 1,142 to 1,202 s each on 16 vCPUs (AMD EPYC).", "a search for a fragment's poses among spectators with the learned potential PET-MAD (131 atoms): 467 s on 16 vCPUs (Intel Xeon).", "rev-vdW-DF2 search for a saddle and its ends in our DFT code, with the learned potential PET-MAD choosing the steps (131 atoms): 1,653 s on 16 vCPUs (AMD EPYC).", "r²SCAN+rVV10 single point on a slab in our DFT code, with a search for lower electronic states, 2 runs (128 to 131 atoms): 284 to 536 s each on 16 vCPUs (AMD EPYC, Intel Xeon).", "optB88-vdW single point on a slab in our DFT code, with a search for lower electronic states, 2 runs (128 to 131 atoms): 104 to 115 s each on 16 vCPUs (AMD EPYC, Intel Xeon).", "RPBE single point on a slab in our DFT code, with a search for lower electronic states, 2 runs (128 to 131 atoms): 58 to 68 s each on 16 vCPUs (AMD EPYC).", "rev-vdW-DF2 force constants of an adsorbate by finite differences in our DFT code (131 atoms): 2,119 s on 16 vCPUs (Intel Xeon)."]}